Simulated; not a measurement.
{"formula": "NiSbO2I", "space_group": "P2_1/m", "property": "band gap", "method": {"name": "HSE06, without phonons or spin–orbit coupling, but for the values that name the coupling", "program": "dft", "known_error": "In our tests on 44 magnetic insulators of 3d metals, HSE06 missed the measured gap, mostly an edge of absorption, by 0.7 eV on average, and was usually too wide."}, "notes": ["Whether the gap is direct is judged in the zone of the magnetic cell, which is twice as large as the crystal's primitive cell and folds its bands.", "That is with the moments along c, and is only an estimate, since a magnet's band edges may be other states in the two methods.", "The remaining notes are on the crystal's structure and ground state.", "r²SCAN+U+rVV10 can choose the wrong magnetic order, or give one to a crystal that really has none."], "values": {"band_gap_eV": 2.11, "gap_type": "indirect, but nearly direct", "least_direct_gap_eV": 2.12, "band_gap_with_spin_orbit_eV": 1.94, "sizes_of_the_largest_moments_within_atomic_spheres_μB": {"Ni": 1.64}}, "structure": {"cell": {"a": 7.051, "b": 4.082, "c": 6.983, "beta": 95.99}, "sites": [["Ni", "2e", 0.0562, 0.25, 0.1386], ["Sb", "2e", 0.1739, 0.25, 0.626], ["O", "2e", 0.0128, 0.25, 0.8513], ["O", "2e", 0.9489, 0.25, 0.3998], ["I", "2e", 0.4202, 0.25, 0.2295]], "relaxed_in": "r²SCAN+U+rVV10 (U = 2.4 eV on Ni)", "starting_structure": "a guess, made by putting other elements into a known structure and scaling its cell"}, "ground_state": {"method": "r²SCAN+U+rVV10", "program": "dft", "energy_above_hull_meV_per_atom": 98, "band_gap_eV": 1.35, "band_gap_with_spin_orbit_eV": 1.19, "magnetic_order": "antiferromagnetic"}, "notes_on_the_results": {"notes": ["The gap with spin–orbit coupling is HSE06's, less the 0.17 eV that the coupling takes from the gap in r²SCAN+U+rVV10 on this structure."]}, "run_times": {"this_property": ["HSE06 single point with band energies (20 atoms, 3×3×3 k-mesh, bands at 8 k-points, spin-polarised): 2.5 min on 16 vCPUs (Intel Xeon)."]}}